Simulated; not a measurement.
{"formula": "Cs3LaBi2Se6", "space_group": "C2/m", "property": "band gap", "method": {"name": "HSE06, without phonons or spin–orbit coupling, but for the values that name the coupling", "program": "dft", "known_error": "In our tests on 56 compounds of Tl, Pb or Bi, HSE06 without spin–orbit coupling missed the measured gap by 0.5 eV on average, and was usually too wide."}, "notes": ["HSE06's band edges were sought on its k-mesh, at points where the ground state's bands lie at or near their edges, and where its own levels pointed to a narrower gap. So a place that symmetry doesn't fix is usually taken from those bands, and is only rough.", "The change that spin–orbit coupling makes to the gap is from HSE06 made self-consistent with it.", "In our tests on 16 gaps under 4 eV, HSE06 with the coupling was 0.2 eV narrower than measured on average, and it can be 1 eV narrower in an ionic crystal.", "Coordinates of k are in the reciprocal axes of the conventional cell."], "structure": {"cell": {"a": 7.548, "b": 13.078, "c": 8.703, "beta": 106.82}, "sites": [["Cs", "2a", 0, 0, 0], ["Cs", "4g", 0, 0.3338, 0], ["La", "2d", 0, 0.5, 0.5], ["Bi", "4h", 0, 0.1666, 0.5], ["Se", "4i", 0.2255, 0, 0.6937], ["Se", "8j", 0.234, 0.3305, 0.694]], "relaxed_in": "r²SCAN+rVV10", "starting_structure": "a calculated one from the Alexandria database"}, "values": {"band_gap_eV": 2.59, "gap_type": "indirect, but nearly direct", "valence_top_at": "near k = (0.11, 0, −0.3)", "conduction_bottom_at": "zone-boundary point k = (0, 0, 0.5)", "least_direct_gap_eV": 2.6, "least_direct_gap_at": "zone-boundary point k = (0, 0, 0.5)", "band_gap_with_spin_orbit_eV": 2.0, "least_direct_gap_with_spin_orbit_eV": 2.01}, "ground_state": {"method": "r²SCAN+rVV10", "program": "dft", "energy_above_hull_meV_per_atom": 0, "band_gap_eV": 2.3, "band_gap_with_spin_orbit_eV": 1.74, "magnetic_order": "none"}, "notes_on_the_results": {"notes": ["At their nearest, the two edges' k-points lie 0.20 Å⁻¹ apart."]}, "run_times": {"this_property": ["HSE06 single point with band energies, 2 runs (12 atoms): 18 s (12 k-points, bands at 2 k-points) and 44 s (3×3×3 k-mesh, bands at 7 k-points) on 16 vCPUs (Intel Xeon).", "HSE06+SOC single point with band energies (12 atoms, 12 k-points, bands at 2 k-points): 2.5 min on 32 vCPUs (Intel Xeon).", "Together these used 96 vCPU-minutes."]}}